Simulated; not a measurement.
{"formula": "Cs2Y2PaSe6", "space_group": "C2/m", "property": "relaxed structure and formation energy", "method": {"name": "r²SCAN+rVV10", "program": "dft", "known_error": "On compounds of Pa to Cm in our tests, with or without rVV10, it missed over 50 measured formation enthalpies by 0.07 to 0.08 eV per atom and 147 volumes by 2.2% on average. Its competing phases and elements may have used any of our builds. Put on one zero, their energies agreed within 0.13 meV per atom in nine of ten, but about one magnetic run in fifty ended in another state."}, "notes": ["A learned potential took the relaxation's first steps, and DFT finished it. No distortion of lower symmetry was looked for, except any that an order of spins or orbitals brings, so the crystal may be unstable against one.", "The values with spin–orbit coupling rest on a further run, with no atom moved and the spins started along c. All the others leave it out. With Pa to Cm we haven't tested the coupling's effect on the formation energy against measurement, and it can differ much between functionals and between programs.", "The hull is built from a list of measured and predicted phases of these elements, in the same method. Most of those were relaxed by a learned potential and then loosely by DFT, which in a few left the potential's cell as it was.", "In our tests the cohesive energies of 22 transition metals missed by 0.4 eV per atom on average, and a compound carries its elements' errors in proportion.", "In our tests the cohesive energies of Th to Cm missed by up to 1 eV per atom.", "A label such as Se1 counts that element's sites, in the structure's order.", "The formation energy is relative to bcc Cs, hcp Y (ferromagnetic in r²SCAN+rVV10, unlike the real metal; the moments lower that metal by about 40 meV per Y atom), tetragonal Pa and trigonal Se.", "Our list of phases has no other structure of this formula, so none was compared.", "Few compounds of Pa have been made, so a missing competing phase is likelier than usual.", "A partly filled 5f shell has several states in r²SCAN, and a calculation can end in one that is up to 0.1 eV per atom above the lowest, with another gap and another ranking of the magnetic orders.", "The moments on protactinium are the spins alone, without the orbital moment, which opposes the spin and is usually as large or larger. The real moments on protactinium, and their order, may be quite different, or they may vanish.", "Protactinium has no stable isotope, so this crystal is radioactive.", "With spin–orbit coupling a gap in r²SCAN+rVV10 is usually too narrow, so it needn't be nearer the real one than the gap without.", "r²SCAN+rVV10 can choose the wrong magnetic order, or give one to a crystal that really has none."], "caution": "Some of these results are doubtful; see the notes after them.", "structure": {"cell": {"a": 7.223, "b": 12.523, "c": 8.823, "beta": 106}, "sites": [["Cs", "4g", 0, 0.1676, 0], ["Y", "4h", 0, 0.3334, 0.5], ["Pa", "2c", 0, 0, 0.5], ["Se", "4i", 0.2709, 0, 0.3152], ["Se", "8j", 0.2285, 0.166, 0.6848]], "relaxed_in": "r²SCAN+rVV10", "before_relaxation": {"source": "a calculated one from the Alexandria database", "space_group": "C2/m", "cell": {"a": 7.285, "b": 12.611, "c": 8.946, "beta": 106.01}, "sites": [["Cs", "4g", 0, 0.1679, 0], ["Y", "4h", 0, 0.3333, 0.5], ["Pa", "2c", 0, 0, 0.5], ["Se", "4i", 0.2686, 0, 0.3175], ["Se", "8j", 0.2271, 0.1651, 0.6829]]}}, "values": {"formation_energy_eV_per_atom": -1.944, "energy_above_hull_meV_per_atom": 0, "cohesive_energy_eV_per_atom": 4.97, "band_gap_eV": 0.77, "gap_is_direct": false, "least_direct_gap_eV": 0.79, "density_g_per_cm3": 4.97, "volume_Å3_per_atom": 34.87, "magnetic_order": "ferromagnetic", "kind_of_order_is_decided_in_this_method": false, "net_moment_μB_per_formula_unit": 1.0, "formation_energy_with_spin_orbit_eV_per_atom": -1.943, "band_gap_with_spin_orbit_eV": 0.62, "dimensions_of_bonding": 3, "is_polar": false, "nearest_neighbours_Å": {"Pa–Se": 2.87, "Y–Se": 2.87, "Cs–Se": 3.59}, "neighbours": {"Cs": "6 Se (2 at 3.59 and 4 at 3.60 Å)", "Y": "6 Se (2 at 2.87 and 4 at 2.88 Å) [YSe₆ octahedron, angles 87 to 93°]", "Pa": "6 Se at 2.87 Å [PaSe₆ octahedron, angles 87 to 93°]", "Se1": "1 Pa at 2.87 Å, 2 Y at 2.87 Å and 2 Cs at 3.60 Å", "Se2": "1 Pa at 2.87 Å, 2 Y at 2.88 Å and 2 Cs at 3.59 and 3.60 Å"}, "lowest_mixture_of_other_formulas": [{"formula": "Cs3Y3PaSe8", "space_group": "R-3m", "share_of_atoms": 0.909, "formation_energy_eV_per_atom": -1.969, "structure_is_from": "Alexandria"}, {"formula": "PaSe2", "space_group": "Pnma", "share_of_atoms": 0.091, "formation_energy_eV_per_atom": -1.637, "structure_is_by_analogy": true}], "energy_above_that_mixture_meV_per_atom": -5}, "notes_on_the_results": {"notes": ["Through its 6 Se, Y shares edges with 3 Y and 3 Pa. Through its 6 Se, Pa shares edges with 6 Y. That count leaves out Cs.", "The relaxed crystal is itself among the listed phases, one from Alexandria.", "The magnetic order is undecided, since the lowest states are too close to rank with confidence. The spins lie 7.2 Å or more apart and hardly couple, so they would be paramagnetic at all but the lowest temperatures.", "The band gap is indirect, from Γ to the zone-boundary point k = (0, 1, 0). Both edges of the gap belong to the majority spin. The least direct gap within one spin lies at the zone-boundary point k = (0, 1, 0). r²SCAN puts the filled 5f levels of protactinium too high and the empty ones too low, so the real gap may be much wider than r²SCAN's. Here k is in the reciprocal axes of the conventional cell."]}, "run_times": {"relaxation_and_ground_state": ["The learned potential PET-MAD, first guess at the structure, which DFT may not use (11 atoms): 17 s on 4 vCPUs (AMD EPYC).", "r²SCAN+rVV10 single point, 6 runs (11 atoms): from 11 s (40 k-points, light settings) to 34 s (30 k-points, spin-polarised) on 4 vCPUs (Intel Xeon), summing to 2.5 min.", "r²SCAN+rVV10 single point, 8 runs (spin-polarised): from 10 s (22 atoms, 20 k-points, light settings) to 25 s (11 atoms, 100 k-points) on 16 vCPUs, summing to 2.3 min.", "r²SCAN+rVV10 relaxation (11 atoms, 48 k-points, spin-polarised, 6 steps): 26 s on 16 vCPUs (AMD EPYC).", "r²SCAN+rVV10 single point with band energies, 3 runs (11 atoms, spin-polarised): from 17 s (40 k-points, bands at 12 k-points) to 58 s (100 k-points, bands at 111 k-points) on 16 vCPUs (Intel Xeon), summing to 98 s.", "r²SCAN+rVV10+SOC single point with band energies, 2 runs (11 atoms, 40 k-points): 21 s (bands at 12 k-points) and 52 s (with a search for the band edges over many further k-points) on 16 vCPUs.", "Together these used 1.7 vCPU-hours."]}}